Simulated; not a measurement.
{"film": "amorphous In–Ga–Zn oxide (In:Ga:Zn = 1:4:1)", "defect": "an oxygen vacancy", "method": "Plane-wave PAW DFT in VASP 6.6.1, with the potentials In_d, Ga_d_GW, Zn, O and H, at 450 eV, in a periodic amorphous cell of about 72 metal atoms, made self-consistent at the one k-point (¼, ¼, ¼). Each run begins with a rough one in PBEsol, which in a charged cell gives a BRMIX warning, as it starts from neutral atoms. Every run is a single point at a structure that r²SCAN relaxed in our DFT code, in a cell that a learned potential had quenched. A defect's structure is a minimum from a search about one site. It needn't be the lowest there, nor its charge the stable one. The cell has one defect for about 100 O, and a uniform background cancels any charge. Its O are matched to the perfect film's by the least movement, which also names any vacant site, and a distance from the defect is from the nearest of that site and its H. r²SCAN and LAK are meta-GGAs, and HSE06 is a screened hybrid. A hyperfine coupling, as ESR or ENDOR sees it, is between the cell's one unpaired electron and a nucleus, with the atoms at rest, scalar relativity and no spin–orbit coupling. It has an isotropic (Fermi contact) part and a dipolar one, and its principal values include both. The core's polarisation is included for O, and left out for the metals. The nuclear g-factors are 5.586 for ¹H, −0.758 for ¹⁷O, 1.231 for ¹¹⁵In, 1.344 for ⁶⁹Ga and 0.350 for ⁶⁷Zn, from PySCF's table. An atom's spin is that within its own sphere, so the atoms' spins add up to less than one, and H's small sphere holds only about 37% of a neutral H atom's. The spread is the share of the atoms over which the spin lies, by the participation ratio of their spins' sizes. The pattern's standard deviation is that in field of all the ESR lines together, resolved splittings included, from the couplings of all the cell's In, Ga and H, taken as those isotopes, over all directions, at a g of 2 and in a much greater field. It isn't one line's width, and where one nucleus gives most of it, ESR may see separate lines. In, Ga and Zn count as bonded to O within 2.65, 2.35 and 2.5 Å, and to H within 2.45, 2.2 and 2.25, and H to O within 1.3.", "film's_making": "The film is modelled by 8 cubic, periodic and stoichiometric cells of 174 atoms, with no surface and no hydrogen of their own. A learned potential cooled each from a melt, at 10 K/ps from 1,900 to 700 K, at no pressure. r²SCAN relaxed the cells to zero pressure, though a cube keeps a shear stress of about 1 GPa, and aged them: it put a vacancy (neutral, and +2) or a proton at each O, or a hydride beside each metal atom, relaxed, undid that and relaxed again, and kept any form that was over 0.04 eV lower with no O–O or metal–metal bond. A wider search can still find lower ones. A sputtered or ALD film isn't made so, and its structure may differ.", "known_errors": "Such a form is almost never the stable one, and many sites have none. Of about 2,100, 99% lay over the mean of the two neighbouring charges in HSE06, and a neutral H atom by 1.7 to 3.2 eV. In eight small radicals in r²SCAN, each element's largest principal values were on average within 3% of those of PySCF with all electrons. In another, whose spin lies in a p orbital of O, r²SCAN's isotropic part there was 50% too large, and HSE06's 4%. At a Zn with spin in its d shell, the core's term that is left out can exceed the isotropic coupling. In six defects' cells in r²SCAN, four k-points moved the largest isotropic coupling by at most 3%, though in three the gap closed, so a larger cell, which wasn't tried, might not hold the electron so. LAK's and HSE06's values are at r²SCAN's structure, and would differ at their own. No second code has repeated a film.", "lab_check": "Against the largest principal values at ten nuclei, of interstitial Zn in ZnSe, H in CaF₂, muonium in MgO and the radicals ZnH, GaO and InO, HSE06's median miss was 5%, with eight within 30%, which passes our bars of 15% and three quarters. r²SCAN's was 5%, and LAK's 6%. But the only Ga and In among them, in GaO and InO, were 46 and 68% too small in HSE06, 30 and 44% in r²SCAN, and 10 and 12% in LAK. We found no measured coupling of a vacancy, or in a film.", "series": "Hyperfine couplings: oxygen vacancies in amorphous In–Ga–Zn oxide (In:Ga:Zn = 1:4:1)", "cell": {"name": "cell 4, site 112", "atoms_with_no_defect": "In12 Ga48 Zn12 O102", "side_Å": 12.87, "film's_density_g/cm³": 5.53}, "charge": "+1", "metals_about_the_vacant_site_in_the_perfect_film": "Ga2Zn", "atoms_within_4_Å_of_the_defect_or_described_below,_by_their_numbers_in_this_cell,_xyz_in_Å": "the vacant site: 0.00 0.00 0.00; Ga 53: 0.56 1.49 0.44; Zn 69: -1.09 -0.09 -1.25; O 134: -0.25 1.65 -1.75; O 100: 0.23 1.37 2.34; O 153: 2.45 1.30 0.46; O 144: 2.03 -1.13 1.64; Ga 51: 0.67 -2.30 1.65; O 113: -2.69 -0.97 -0.56; O 91: -0.86 -1.46 2.38; O 106: -0.77 -1.95 -2.11; Ga 36: -1.14 0.30 2.91; O 126: -0.05 -3.14 0.21; Ga 54: 3.26 -0.41 0.48; O 85: 0.04 3.30 0.42; O 160: -2.76 0.62 2.11; Ga 50: 0.51 -3.31 -1.64; Ga 27: -3.60 -0.60 0.96; Ga 31: -0.47 3.50 -1.39; O 130: 2.29 -3.01 -1.25; Ga 19: 3.46 2.66 1.16", "electrons": "one more than O²⁻, OH⁻, H⁻ and H₂ need", "spin's_spread": {"r²SCAN": 0.033, "LAK": 0.034, "HSE06": 0.029}, "atom_with_the_most_spin_in_its_sphere": {"r²SCAN": "Ga 53", "LAK": "Ga 53", "HSE06": "Ga 53"}, "nuclei,_which_are_any_H_and_the_atoms_with_the_most_spin_or_contact_density": [{"nucleus": "⁶⁹Ga of atom 53", "neighbours": "O at 1.88, 1.90, 1.94 and 2.34 Å; nearest metal Zn at 2.84 Å", "from_the_defect_Å": 1.65, "in_the_perfect_film": "O at 1.81, 1.83, 1.85 and 1.87 Å; nearest metal Ga at 3.08 Å", "moved_from_there_Å": 0.29, "spin_in_s,_p_and_d": {"r²SCAN": "0.122 0.091 0.004", "LAK": "0.124 0.089 0.003", "HSE06": "0.129 0.094 0.006"}, "isotropic_coupling_MHz": {"r²SCAN": 2391, "LAK": 2459, "HSE06": 2502}, "principal_values_MHz": {"r²SCAN": [2332, 2335, 2506], "LAK": [2395, 2399, 2582], "HSE06": [2440, 2443, 2623]}}, {"nucleus": "¹⁷O of atom 134", "neighbours_(and_how_many_O_each_metal_has)": "Ga at 1.90 Å (4 O), Zn at 1.99 Å (3 O), Zn at 2.12 Å (4 O), Ga at 2.34 Å (4 O)", "from_the_defect_Å": 2.42, "in_the_perfect_film": "Ga at 1.87 Å (4 O), Zn at 2.02 Å (4 O), Ga at 2.15 Å (5 O), Zn at 2.20 Å (4 O)", "spin_in_s,_p_and_d": {"r²SCAN": "0.017 0.115 0.000", "LAK": "0.017 0.122 0.000", "HSE06": "0.018 0.113 0.000"}, "isotropic_coupling_MHz": {"r²SCAN": -153, "LAK": -156, "HSE06": -154}, "principal_values_MHz": {"r²SCAN": [-130, -131, -198], "LAK": [-134, -135, -199], "HSE06": [-131, -131, -199]}}, {"nucleus": "⁶⁷Zn of atom 69", "neighbours": "O at 1.95, 1.99 and 2.07 Å; nearest metal Ga at 2.84 Å", "from_the_defect_Å": 1.66, "in_the_perfect_film": "O at 1.94, 1.98, 2.02 and 2.17 Å; nearest metal In at 3.19 Å", "moved_from_there_Å": 0.29, "spin_in_s,_p_and_d": {"r²SCAN": "0.021 0.020 0.018", "LAK": "0.019 0.020 0.019", "HSE06": "0.022 0.021 0.016"}, "isotropic_coupling_MHz": {"r²SCAN": 93, "LAK": 81, "HSE06": 95}, "principal_values_MHz": {"r²SCAN": [85, 91, 104], "LAK": [72, 78, 92], "HSE06": [88, 93, 106]}}, {"nucleus": "¹⁷O of atom 100", "neighbours_(and_how_many_O_each_metal_has)": "Ga at 1.84 Å (4 O), Ga at 1.89 Å (4 O), Ga at 1.94 Å (4 O)", "from_the_defect_Å": 2.73, "in_the_perfect_film": "Ga at 1.86 Å (4 O), Ga at 1.87 Å (4 O), Ga at 1.88 Å (4 O)", "moved_from_there_Å": 0.16, "spin_in_s,_p_and_d": {"r²SCAN": "0.007 0.040 0.000", "LAK": "0.007 0.043 0.000", "HSE06": "0.008 0.039 0.000"}, "isotropic_coupling_MHz": {"r²SCAN": -66.0, "LAK": -66.6, "HSE06": -67.0}, "principal_values_MHz": {"r²SCAN": [-57.7, -57.9, -82.3], "LAK": [-58.4, -58.5, -82.9], "HSE06": [-58.7, -59.0, -83.4]}}, {"nucleus": "⁶⁹Ga of atom 19", "neighbours": "O at 1.82, 1.84, 1.84 and 1.84 Å; nearest metal In at 2.97 Å", "from_the_defect_Å": 4.52, "in_the_perfect_film": "O at 1.82, 1.82, 1.83 and 1.85 Å; nearest metal In at 2.98 Å", "moved_from_there_Å": 0.1, "spin_in_s,_p_and_d": {"r²SCAN": "0.003 0.003 0.001", "LAK": "0.003 0.003 0.001", "HSE06": "0.003 0.003 0.001"}, "isotropic_coupling_MHz": {"r²SCAN": 68.0, "LAK": 63.6, "HSE06": 59.9}, "principal_values_MHz": {"r²SCAN": [65.6, 66.0, 72.4], "LAK": [61.0, 61.4, 68.5], "HSE06": [57.6, 58.0, 64.3]}}, {"nucleus": "⁶⁹Ga of atom 31", "neighbours": "O at 1.86, 1.86, 1.88 and 1.90 Å; nearest metal Ga at 2.90 Å", "from_the_defect_Å": 3.8, "in_the_perfect_film": "O at 1.86, 1.87, 1.87 and 1.87 Å; nearest metal Ga at 3.11 Å", "moved_from_there_Å": 0.06, "spin_in_s,_p_and_d": {"r²SCAN": "0.003 0.001 0.001", "LAK": "0.002 0.001 0.001", "HSE06": "0.003 0.001 0.001"}, "isotropic_coupling_MHz": {"r²SCAN": 59.3, "LAK": 48.6, "HSE06": 49.1}, "principal_values_MHz": {"r²SCAN": [56.3, 57.8, 63.9], "LAK": [45.5, 47.0, 53.4], "HSE06": [46.2, 47.8, 53.5]}}], "ESR_pattern's_standard_deviation_mT": {"whole": {"r²SCAN": 95.9, "LAK": 98.5, "HSE06": 100.2}, "without_the_nucleus_that_adds_most": {"r²SCAN": 8.1, "LAK": 6.3, "HSE06": 6.6}}, "run_times": ["r²SCAN single point with spin, and hyperfine couplings, in VASP (173 atoms): 1,627 s on 16 vCPUs (Intel Xeon).", "LAK single point with spin, and hyperfine couplings, in VASP (173 atoms): 2,203 s on 16 vCPUs (AMD EPYC).", "HSE06 single point with spin, and hyperfine couplings, in VASP (173 atoms): 2,927 s on 32 vCPUs (Intel Xeon)."]}